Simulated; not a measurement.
{"formula": "LiCu2O3", "space_group": "Pmmn", "property": "Bader charges", "method": {"name": "r²SCAN, with Bader's analysis of the density", "program": "our DFT code", "known_error": "In our tests on over 100 crystals, our DFT code's and VASP's mean charges of an element differed by 0.01 e in the median, and by about 0.3 e at most, in perchlorates, where our DFT code's match a calculation with all the electrons."}, "notes": ["Sites are numbered by element in the order of the structure's list, and are given only where an element's atoms differ by 0.05 e or more.", "A Bader charge is not an oxidation state: in a salt it's usually smaller, and in an alloy it also counts how the atoms share the space.", "Our own script averages the atoms' charges, and gives any maximum of the density on a bond between two like atoms of a non-metal or metalloid to those atoms.", "Electrons between the atoms, as in an electride, count as an atom's unless the density has a maximum there."], "caution": "The crystal's structure or ground state is in some doubt; see the notes after the results.", "structure": {"origin_choice": 2, "cell": {"a": 3.75, "b": 9.292, "c": 3.322}, "sites": [["Li", "2a", 0.25, 0.25, 0.1976], ["Cu", "4e", 0.25, 0.5899, 0.3057], ["O", "2b", 0.25, 0.75, -0.0175], ["O", "4e", 0.25, 0.0807, 0.6117]], "relaxed_in": "r²SCAN", "starting_structure": "a calculated one, made by putting other elements into a structure from the Materials Project or the Crystallography Open Database and relaxing it with the learned potential PET-OMat"}, "values": {"mean_charges_e": {"Li": 0.9, "Cu": 1.2, "O": -1.1}, "charges_of_unlike_sites_e": {"O1": -1.15, "O2": -1.08}, "mean_basin_volumes_Å3": {"Li": 3.0, "Cu": 9.3, "O": 12.1}}, "ground_state": {"method": "r²SCAN", "program": "our DFT code", "energy_above_hull_meV_per_atom": 28, "magnetic_order": "none"}, "notes_on_the_results": {"notes": ["The remaining notes are on the crystal's structure and ground state.", "By the formula's charges, there are holes on its Cu or its anions, which r²SCAN may spread too far. So the real crystal may have moments or a gap, as most other salts with such holes do in our calculations."]}, "run_times": {"this_property": ["Our DFT code, r²SCAN single point with Bader charges (12 atoms, 792 k-points): 17 s on 4 vCPUs (AMD EPYC)."]}}